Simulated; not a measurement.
{"formula": "RbGdO2", "space_group": "R-3m", "property": "orbital make-up of the electronic states", "method": {"name": "r²SCAN, with Löwdin's projections of the states", "program": "our DFT code", "known_error": "In our tests on 61 crystals, our DFT code and VASP agreed within 0.05 eV on a centre and 1 point on a share nine times in ten, but another choice of orbitals often changes a share by 10 to 60% of itself, and typically moves a centre by 0.1 eV, or by 0.3 for an early metal's d and 0.7 for a metal's p."}, "notes": ["Our DFT code projects the states on free atoms' orbitals, made orthogonal by Löwdin's method, and our own script averages over energy, so counts and shares are approximate.", "A shell's centre is the mean energy of the middle 80% of its filled states, over all its element's atoms, and its marks are the means around their 10% and 90% points. Its count includes its share of the bonds, so a formally empty shell has one too.", "What a shell has below the lowest energy that is counted, as in the 2s bands of N, O and F, is left out, so its count can be short.", "r²SCAN puts Gd's filled 4f states about 3 eV too high, and its empty ones too low.", "Energies are from the valence-band top, and states are counted down to −12 eV, or −17 for Rb 4p. A shell may have gaps between its marks, so its centre is a mean and needn't be a level. Weight in a distant band can pull a mark far out, and the centre too.", "The shares of the highest filled and the lowest empty state are means over any states that are degenerate with them. Those within 0.3 eV can differ, since a flatter band nearby can outweigh that state.", "The d shell of Gd is wide enough to take in part of the neighbours' states, so its weight in the filled states can be too high.", "These states are calculated without spin–orbit coupling, which would split Gd 4f and Rb 4p.", "The remaining notes are on the crystal's structure and ground state.", "The gap in r²SCAN is typically 20 to 30% too narrow, by our tests.", "r²SCAN can choose the wrong magnetic order, or give one to a crystal that really has none."], "caution": "Some of these results are doubtful; see the notes after them.", "values": {"filled_shells": {"Rb 4p": {"electrons_per_atom": 5.9, "centre_eV": -10.17, "lower_mark_eV": -10.9, "upper_mark_eV": -9.8}, "Gd 5d": {"electrons_per_atom": 1.2, "centre_eV": -1.73, "lower_mark_eV": -2.6, "upper_mark_eV": -0.8}, "Gd 4f": {"electrons_per_atom": 7.1, "centre_eV": -2.04, "lower_mark_eV": -2.3, "upper_mark_eV": -1.2}, "O 2p": {"electrons_per_atom": 5.0, "centre_eV": -1.23, "lower_mark_eV": -2.3, "upper_mark_eV": -0.3}}, "shares_within_0.3_eV_of_the_valence_band_top_percent": {"O 2p": 81, "Gd 4f": 14, "Gd 5d": 1, "the rest": 4}, "shares_within_0.3_eV_of_the_conduction_band_bottom_percent": {"Gd 5d": 52, "O 2p": 5, "Gd 4f": 2, "the rest": 41}, "shares_of_the_highest_filled_state_percent": {"O 2p": 82, "Gd 4f": 14, "the rest": 4}, "shares_of_the_lowest_empty_state_percent": {"Gd 5d": 54, "O 2p": 5, "the rest": 42}}, "structure": {"cell": {"a": 3.542, "c": 19.568}, "sites": [["Rb", "3a", 0, 0, 0], ["Gd", "3b", 0, 0, 0.5], ["O", "6c", 0, 0, 0.2261]], "relaxed_in": "r²SCAN", "starting_structure": "a measured one from the Crystallography Open Database"}, "ground_state": {"method": "r²SCAN", "program": "our DFT code", "energy_above_hull_meV_per_atom": 0, "magnetic_order": "antiferromagnetic"}, "notes_on_the_results": {"notes": ["The highest energy at which Rb 4p holds most of the states is −9.60 eV, and the next band begins 6.80 eV above that.", "The rest of the states lies in shells that aren't named, such as most elements' outer s, or in no orbital, as between the atoms. At the conduction-band bottom it is so large that the named shells are a poor description. Most metals' empty p shells aren't projected on, so their neighbours' counts and shares take in part of that weight."]}, "run_times": {"this_property": ["Our DFT code, r²SCAN single point with density of states (8 atoms, 256 k-points, 2,304-point k-mesh for the density of states, spin-polarised): 55 s on 16 vCPUs (AMD EPYC)."]}}